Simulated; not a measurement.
{"formula": "KMgCoCl5", "space_group": "C2/c", "property": "effective masses", "method": {"name": "r²SCAN+U+rVV10 without spin–orbit coupling or phonons, as the bare bands' conductivity masses, averaged over each edge's carriers at 300 K", "program": "The DFT code and BoltzTraP2 26.3.1"}, "notes": ["A carrier's mass is the harmonic mean over directions.", "The distance to the next band is the least at one k-point, among the states within 0.1 eV of the edge.", "The moments are held in their order, which a real crystal may have lost at 300 K. Another order, even of nearly the same energy, can halve or double a heavy mass.", "Values are capped at 50 mₑ. A heavier mass is only rough, and the interpolation's noise can make it far too light.", "These masses can depend strongly on the U, and with the same U two codes differed by a quarter in one of our tests. Real carriers in such a crystal may hop as small polarons, which are left out.", "The remaining notes are on the crystal's structure and ground state.", "In our tests on five chlorides and bromides, the gap in r²SCAN with a U was up to 1.5 eV too narrow.", "r²SCAN+U+rVV10 can choose the wrong magnetic order, or give one to a crystal that really has none."], "caution": "Some of these results are doubtful; see the notes after them.", "values": {"electron_mass_mₑ": "over 50", "electron_masses_by_direction_mₑ": {"along c": 36, "normal to the bc plane": "over 50", "along b": "over 50"}, "electron_density_of_states_mass_mₑ": 24, "effective_density_of_conduction_states_at_300_K_per_cm3": 2.9e+21, "distance_to_the_next_conduction_band_of_its_spin_eV": 0.0, "hole_mass_mₑ": 17, "hole_masses_by_direction_mₑ": {"along b": 14, "at 7° from a": 16, "at 7° from the normal to the ab plane": 21}, "hole_density_of_states_mass_mₑ": 13, "effective_density_of_valence_states_at_300_K_per_cm3": 1.2e+21, "distance_to_the_next_valence_band_of_its_spin_eV": 0.0}, "structure": {"cell": {"a": 8.444, "b": 11.301, "c": 9.017, "beta": 111.7}, "sites": [["K", "4e", 0, 0.3445, 0.25], ["Mg", "4a", 0, 0, 0], ["Co", "4e", 0, 0.6856, 0.25], ["Cl", "4e", 0, 0.0733, 0.25], ["Cl", "8f", 0.1161, 0.2019, 0.6078], ["Cl", "8f", 0.1897, 0.4298, 0.9433]], "relaxed_in": "r²SCAN+U+rVV10 (U = 2.3 eV on Co)", "starting_structure": "a calculated one from the Alexandria database"}, "ground_state": {"method": "r²SCAN+U+rVV10", "program": "dft", "energy_above_hull_meV_per_atom": 37, "magnetic_order": "antiferromagnetic"}, "notes_on_the_results": {"notes": ["Electrons: 35.5 mₑ along c, 120 normal to the bc plane and 170 along b, with a harmonic mean of 71. Their density-of-states mass, with all bands and valleys, is 23.7 mₑ. At the edge's own wavevector, the next band of its spin lies 0.04 eV higher. Among the states within 0.1 eV of the edge, that vertical distance falls to zero.", "The magnetic cell is twice as large as the crystal's primitive cell. That folds the bands, so the next band can be the same one, brought from another wavevector."], "on_the_method": {"known_error": "We have no test on magnets or on bands as narrow as its electrons' and holes', whose masses depend strongly on the functional and the U, and whose real carriers often hop as small polarons."}}, "run_times": {"this_property": ["r²SCAN+U+rVV10 single point with band energies, 8 runs (32 atoms, 48 k-points, spin-polarised): from 24 s (bands at 26 k-points) to 5.2 min (bands at 160 k-points) on 16 vCPUs, summing to 20 min.", "BoltzTraP2, band interpolation and Boltzmann transport (32 atoms, 34 bands, 190 irreducible k-points): 9 s on 4 vCPUs (Intel Xeon).", "Together these used 5.4 vCPU-hours."]}}